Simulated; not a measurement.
{"formula": "K5AuO2Se", "space_group": "P4/mmm", "property": "band gap", "method": {"name": "HSE06, without phonons or spin–orbit coupling, but for the values that name the coupling", "program": "dft", "known_error": "In our tests on 150 semiconductors to which it gave 1 to 4 eV, HSE06 missed the measured gap by 0.3 eV on average, and was up to about 1 eV too narrow in ionic ones."}, "notes": ["The change that spin–orbit coupling makes to the gap is from HSE06 made self-consistent with it.", "In our tests on 16 gaps under 4 eV, HSE06 with the coupling was 0.2 eV narrower than measured on average, and it can be 1 eV narrower in an ionic crystal."], "structure": {"cell": {"a": 5.237, "c": 9.073}, "sites": [["K", "1a", 0, 0, 0], ["K", "4i", 0, 0.5, 0.2501], ["Au", "1b", 0, 0, 0.5], ["O", "2g", 0, 0, 0.28], ["Se", "1c", 0.5, 0.5, 0]], "relaxed_in": "r²SCAN+rVV10", "starting_structure": "a calculated one from the Open Quantum Materials Database"}, "values": {"band_gap_eV": 2.59, "gap_type": "indirect", "valence_top_at": "Z", "conduction_bottom_at": "X", "least_direct_gap_eV": 2.71, "least_direct_gap_at": "X", "band_gap_with_spin_orbit_eV": 2.45, "least_direct_gap_with_spin_orbit_eV": 2.65}, "ground_state": {"method": "r²SCAN+rVV10", "program": "dft", "energy_above_hull_meV_per_atom": 0, "band_gap_eV": 1.49, "band_gap_with_spin_orbit_eV": 1.36, "magnetic_order": "none"}, "run_times": {"this_property": ["HSE06 single point with band energies, 2 runs (9 atoms): 27 s (18 k-points, bands at 2 k-points) and 34 s (75 k-points, bands at 4 k-points) on 16 vCPUs (Intel Xeon).", "HSE06+SOC single point with band energies (9 atoms, 18 k-points, bands at 2 k-points): 83 s on 16 vCPUs (Intel Xeon).", "Together these used 38 vCPU-minutes."]}}